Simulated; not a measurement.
{"property": "how strain changes a hop's barrier", "host": "bixbyite Y2O3", "formula": "Y2O3", "defect": "an interstitial Pt", "symbol": "Pt_i", "method": "Plane-wave PAW DFT, in a supercell of 160 sites with one k-point away from Γ, Gaussian smearing of 0.01 eV and no symmetry, at 0 K and without vibrations, dispersion or spin–orbit coupling. The starts are the lowest form and the highest saddle of the lowest path for long-range travel that a search with elastic bands had found in r²SCAN, without strain and with an older build. r²SCAN relaxed the atoms to 0.005 eV/Å without strain, and to 0.01 at each strain of the series. The saddle, to twice those forces, came from a minimum-mode search that tested its curvature and order once but not its ends, and was mostly followed by relaxations across that mode and our own Newton steps along it. HSE06 and PBEsol each moved the atoms again, without strain. Each method has its own lattice and elastic constants, and its cutoff's middle is 570 eV in r²SCAN, 510 eV in HSE06 and 510 eV in PBEsol. Each relaxed cell was searched for lower electronic states. A strained one starts from the unstrained structure and magnetic order, so another form may come lower under strain. Dipoles come from the stress less the perfect supercell's, averaged over the defect's own symmetry. Charged formation energies have Kumagai and Oba's correction, with r²SCAN's static permittivity and its slope in the strain. Their dipoles take the band edge's own slope, in place of the program's estimated offset. A barrier is a plain difference of energies.", "known_error": "This kind missed its check against measurements. The main methods missed five measured migration volumes, all small, by 93% of their mean size on average. Only one was in a host with a gap, germanium, where r²SCAN has the right sign but over twice the size. No saddle's anisotropy was checked. A migration volume can depend on the supercell's size, mostly in oxides and Ge. In r²SCAN a larger supercell changed 13 of 77 migration volumes by over 10% and 0.5 Å³, with a median of 19% among those. Ten of them were among the 32 in oxides, and two among the five in Ge.", "definitions": "Strain and stress are positive in tension. The conventional cell's a lies along x and its b in the plane of x and y, and tensors are listed as xx, yy, zz, yz, xz and xy. The elastic dipole is minus the formation energy's slope in the strain, with the atoms' chemical potentials fixed. The relaxation volume is that energy's slope in the pressure, where 1 Å³ is 6.24 meV/GPa. It's the crystal's change of volume at a fixed number of sites. An atom's listed neighbours are only its nearest, and may leave out bonds that are over about a tenth longer. A charged defect's values depend on where its electrons go, and have the Fermi level tied to the valence band's top unless they name the conduction band. Where a strain splits either edge, dipoles and slopes take its mean. The barrier is the saddle's energy over the lowest form's, which needn't lie beside it, and leaves out the defect's formation. The migration dipole is the saddle's less the mean over the lowest form's orientations, and a positive migration volume means that pressure raises the barrier. Under biaxial strain the crystal is a film on the named plane with a free face, and under uniaxial stress a bar along the named direction with free sides, both by linear elasticity. Slopes are for the printed orientation under each equivalent plane or direction. The series takes at each sign the one that lowers the energy most, as if the defect could turn, and does so for the form and the saddle separately, so it gives the easiest copy of this hop, which needn't be enough for long-range travel. The barrier's slopes hold only while a strain splits the lowest form's orientations by less than kT.", "notes": ["Another form lay within 0.15 eV of the lowest, and could fall below it under strain.", "This charge needn't be the stable one at a given Fermi level.", "The series changes the barrier by more than the margin at which the search met another saddle on this path. No such rival was strained, so at the larger strains this needn't be the barrier to travel."], "host_crystal": {"space_group": "Ia-3", "a_b_c_Å": {"r²SCAN": [10.609, 10.609, 10.609], "HSE06": [10.587, 10.587, 10.587], "PBEsol": [10.544, 10.544, 10.544]}, "volume_per_atom_Å3": {"r²SCAN": 14.93, "HSE06": 14.83, "PBEsol": 14.65}, "bulk_modulus_GPa": {"r²SCAN": 149, "HSE06": 149, "PBEsol": 149}, "elastic_constants_in_r²SCAN_GPa": {"C11": 223, "C12": 112, "C44": 75}, "band_gap_eV": {"r²SCAN": 4.67, "HSE06": 5.69, "PBEsol": 4.12}, "gap_under_pressure_meV_per_GPa": {"r²SCAN": 27.2, "HSE06": 28.9, "PBEsol": 25.6}}, "lowest_form": {"charge": 2, "net_spin_μB": 0, "structure_in_r²SCAN": {"point_group_within_0.1_Å": "-1", "in_words": "One Pt lies between the sites, with 4 O at 2.08 Å and 6 Y at 2.82 to 2.88 Å.", "nearest_atoms_Å": ["Pt 0.00 0.00 0.00", "O 1.01 -1.38 1.19", "O 1.13 -1.01 -1.42", "O -1.01 1.38 -1.19", "O -1.13 1.01 1.42", "Y 0.14 2.79 0.40", "Y -0.14 -2.79 -0.40", "Y -2.81 0.23 -0.08", "Y 2.81 -0.23 0.08", "Y -0.41 -0.08 -2.85", "Y 0.41 0.08 2.85"]}, "Bader_charges_and_volumes_in_r²SCAN": "Pt +0.61 e and 16.2 Å³; the perfect host's O -1.47 e and 16.2 Å³; the perfect host's Y +2.21 e and 12.9 Å³", "elastic_dipole_eV": {"r²SCAN": [12.0, 11.9, 14.7, 5.1, 5.7, 8.3], "HSE06": [12.0, 12.0, 15.1, 5.0, 5.8, 7.9], "PBEsol": [12.0, 11.8, 14.1, 4.9, 5.3, 8.1]}, "relaxation_volume_Å3": {"r²SCAN": 13.8, "HSE06": 14.0, "PBEsol": 13.7}, "relaxation_volume_with_the_Fermi_level_at_the_conduction_band_Å3": {"r²SCAN": 22.5, "HSE06": 23.3, "PBEsol": 21.9}}, "saddle": {"charge": 2, "net_spin_μB": 0, "structure_in_r²SCAN": {"point_group_within_0.1_Å": "1", "in_words": "One Pt lies between the sites, with 3 O at 1.99 to 2.15 Å and 2 Y at 2.82 to 2.85 Å. One Y lies between the sites, with 4 O at 2.14 to 2.25 Å, 1 O at 2.65 Å and 1 Pt at 2.85 Å. A site of Y, which in the perfect crystal has 6 neighbours at a mean 2.28 Å, is empty, with 1 O at 1.79 Å, 1 O at 2.06 Å and 4 O at 2.45 to 2.62 Å from its middle. The host's other largest moves are O by 0.50 Å, O by 0.40 Å, O by 0.34 Å and O by 0.34 Å.", "nearest_atoms_Å": ["Y 0.45 -0.49 -1.16", "Pt -0.45 0.48 1.36", "O -1.08 1.15 -1.05", "O 1.19 1.60 1.44", "O -1.72 -1.10 1.15", "O 1.27 -1.35 0.70", "O -1.22 -1.61 -1.88", "O -0.92 1.26 3.31", "O 1.71 1.19 -1.69", "O 1.00 -1.27 -3.63", "Y -2.81 -0.06 2.82"]}, "Bader_charges_and_volumes_in_r²SCAN": "Pt +0.58 e and 18.0 Å³; Y +2.11 e and 13.2 Å³", "elastic_dipole_eV": {"r²SCAN": [10.9, 16.1, 1.6, 3.3, -4.9, 6.9], "HSE06": [10.8, 16.4, 1.4, 3.4, -5.6, 6.8], "PBEsol": [10.6, 15.7, 1.5, 3.2, -4.6, 6.8]}, "relaxation_volume_Å3": {"r²SCAN": 10.3, "HSE06": 10.2, "PBEsol": 10.0}, "relaxation_volume_with_the_Fermi_level_at_the_conduction_band_Å3": {"r²SCAN": 19.0, "HSE06": 19.5, "PBEsol": 18.2}}, "hop": {"largest_moves_between_its_ends": "Pt by (-0.7, 0.5, -0.7) Å", "barrier_eV": {"r²SCAN": 1.44, "HSE06": 1.53, "PBEsol": 1.42}, "migration_dipole_eV": {"r²SCAN": [-1.9, 3.3, -11.3, 3.3, -4.9, 6.9], "HSE06": [-2.2, 3.3, -11.7, 3.4, -5.6, 6.8], "PBEsol": [-2.1, 3.1, -11.2, 3.2, -4.6, 6.8]}, "migration_volume_Å3": {"r²SCAN": -3.5, "HSE06": -3.8, "PBEsol": -3.7}, "slopes_of_the_barrier": {"meV_per_%_of_biaxial_strain": {"(0 0 1)": {"r²SCAN": -127, "HSE06": -126, "PBEsol": -124}, "(0 1 0)": {"r²SCAN": 165, "HSE06": 171, "PBEsol": 164}, "(1 0 0)": {"r²SCAN": 60, "HSE06": 62, "PBEsol": 60}}, "meV_per_%_of_strain_under_uniaxial_stress": {"[1 1 0]": {"r²SCAN": -133, "HSE06": -132, "PBEsol": -131}, "[1 -1 0]": {"r²SCAN": 31, "HSE06": 31, "PBEsol": 31}, "[1 0 -1]": {"r²SCAN": 8, "HSE06": 1, "PBEsol": 11}, "[1 0 1]": {"r²SCAN": 125, "HSE06": 136, "PBEsol": 121}, "[0 1 -1]": {"r²SCAN": 64, "HSE06": 66, "PBEsol": 62}, "[0 1 1]": {"r²SCAN": -15, "HSE06": -16, "PBEsol": -14}}}, "classical_rates_with_an_assumed_prefactor_of_1e13_per_s": {"at_400_°C": {"log10_of_hops_per_s": {"r²SCAN": 2.2, "HSE06": 1.5, "PBEsol": 2.4}, "factor_at_1_GPa_of_pressure": {"r²SCAN": 1.5, "HSE06": 1.5, "PBEsol": 1.5}, "range_of_the_methods_in_decades": 0.9}}}, "agreement_of_the_methods": "Each of the defect's volumes and slopes has 3 methods. Of the 14 that aren't close to zero, they agree on every sign, and their range is a median 5% of the largest size.", "series_in_r²SCAN": {"hydrostatic_pressure": {"volume_change_%": [-1.5, 0.0, 1.5], "pressure_GPa": [2.31, 0.0, -2.16], "lowest_form": {"mean_distance_from_Pt_to_its_4_nearest_O_Å": [2.078, 2.08, 2.083]}, "saddle": {"mean_distance_from_Pt_to_its_3_nearest_O_Å": [2.057, 2.058, 2.06]}, "barrier_eV": [1.391, 1.441, 1.49]}, "biaxial_strain_on_(0 0 1)_unless_another_is_named": {"strain_%": [-2.0, -1.0, 0.0, 1.0, 2.0], "stress_GPa": [-4.7, -2.29, 0.0, 2.16, 4.2], "volume_change_per_unit_strain": 0.99, "lowest_form": {"plane": ["(0 0 1)", "(0 0 1)", null, "(0 1 0)", "(0 1 0)"], "mean_distance_from_Pt_to_its_4_nearest_O_Å": [2.075, 2.078, 2.08, 2.082, 2.083]}, "saddle": {"plane": ["(0 1 0)", "(0 1 0)", null, "(0 0 1)", "(0 0 1)"], "mean_distance_from_Pt_to_its_3_nearest_O_Å": [2.059, 2.059, 2.058, 2.062, 2.066]}, "barrier_eV": [1.156, 1.305, 1.441, 1.325, 1.198]}, "uniaxial_stress_along_[1 1 0]_unless_another_is_named": {"strain_%": [-1.0, 0.0, 1.0], "stress_GPa": [-1.81, 0.0, 1.76], "volume_change_per_unit_strain": 0.4, "lowest_form": {"direction": ["[1 -1 0]", null, "[1 1 0]"], "mean_distance_from_Pt_to_its_4_nearest_O_Å": [2.076, 2.08, 2.078]}, "saddle": {"direction": ["[1 0 1]", null, "[1 1 0]"], "mean_distance_from_Pt_to_its_3_nearest_O_Å": [2.058, 2.058, 2.063]}, "barrier_eV": [1.425, 1.441, 1.393]}}, "run_times": ["r²SCAN relaxation and search for lower states of the perfect supercell, in the DFT code (160 atoms): 117 s on 16 vCPUs (AMD EPYC).", "r²SCAN relaxation and search for lower states, in the DFT code (161 atoms): 339 s on 16 vCPUs (AMD EPYC 9755).", "r²SCAN relaxations and searches for lower states under strain of the perfect supercell, in the DFT code, 6 runs (160 atoms): 205 to 550 s each on 16 vCPUs (AMD EPYC).", "r²SCAN relaxations and searches for lower states under strain, in the DFT code (161 atoms): 2,254 s on 16 vCPUs (AMD EPYC 9755).", "r²SCAN saddle search and search for lower states, in the DFT code (161 atoms): 1,218 s on 16 vCPUs (Intel Xeon 6975P-C).", "r²SCAN saddle searches and searches for lower states under strain, in the DFT code (161 atoms): 4,896 s on 16 vCPUs (Intel Xeon 6975P-C).", "HSE06 relaxation and search for lower states of the perfect supercell, in the DFT code (160 atoms): 39 s on one H200.", "HSE06 relaxation and search for lower states, in the DFT code (161 atoms): 44 s on one H100.", "HSE06 saddle search and search for lower states, in the DFT code (161 atoms): 63 s on one H100.", "PBEsol relaxation and search for lower states of the perfect supercell, in the DFT code (160 atoms): 136 s on 8 vCPUs (AMD EPYC).", "PBEsol relaxation and search for lower states, in the DFT code (161 atoms): 231 s on 8 vCPUs (AMD EPYC 9755).", "PBEsol saddle search and search for lower states, in the DFT code (161 atoms): 315 s on 8 vCPUs (AMD EPYC 9755)."]}